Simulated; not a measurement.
{"formula": "ThSb", "space_group": "Fm-3m", "property": "surface energy and work function", "of": {"face": "(1 1 0)", "termination": "ThSb, with ThSb at 2.25 Å beneath it as cut"}, "method": {"name": "r²SCAN+rVV10 on a slab", "program": "dft", "known_error": "In our r²SCAN tests, work functions were 0.2 eV too low on average and up to 0.7 (37 faces of 16 crystals), and five elements' mean surface energies within 21% of measurement; compounds' are untested."}, "notes": ["The surface stress is rough: in our test on one face of a metal, it went from 0.8 to 1.9 N/m with the mesh and the thickness.", "The cut breaks 14.0 Th–Sb (3.18 Å) bonds per nm², for the two new faces together.", "The slab is bare and stoichiometric. A learned potential (PET-OMat) chose its cut and starting positions, from which r²SCAN+rVV10 relaxed it. A reconstruction may have been missed, and no other thickness was tried.", "The values leave out spin–orbit coupling."], "values": {"surface_energy_J_per_m2": 1.37, "work_function_eV": 3.37, "tensile_surface_stress_averaged_over_directions_N_per_m": 1.2, "outer_atoms_move_out_from_slab_middle_A": {"Th": -0.26, "Sb": 0.14}}, "structure": {"cell": {"a": 6.351}, "sites": [["Th", "4a", 0, 0, 0], ["Sb", "4b", 0.5, 0.5, 0.5]], "relaxed_in": "r²SCAN+rVV10", "starting_structure": "a measured one from the Crystallography Open Database", "slab": {"atoms": 14, "thickness_A": 15.7, "surface_cell": {"a": 4.49, "b": 6.35, "gamma": 90.0}}}, "ground_state": {"method": "r²SCAN+rVV10", "program": "dft", "energy_above_hull_meV_per_atom": 0, "magnetic_order": "none"}, "notes_on_the_results": {"notes": ["Another cut of this face gives 1.21 J/m²."]}, "run_times": {"this_property": ["The learned potential PET-OMat, first guess at the structure, which DFT may not use (2 atoms): 11 s on 4 vCPUs (AMD EPYC).", "The learned potential PET-OMat, screening and relaxations of candidate slabs, 3 runs (at most 112 atoms): from 17 s (1 face) to 57 s (8 faces) on 16 vCPUs (AMD EPYC), summing to 96 s.", "r²SCAN+rVV10 relaxation in a fixed cell (10 atoms, 81 k-points, cell with vacuum, 4 steps): 29 s on 4 vCPUs (Intel Xeon).", "r²SCAN+rVV10 relaxation in a fixed cell, 4 runs (cell with vacuum): from 33 s (14 atoms, 54 k-points, 5 steps) to 2.3 min (28 atoms, 30 k-points, 6 steps) on 16 vCPUs (Intel Xeon), summing to 4.7 min.", "r²SCAN+rVV10 single point, 5 runs: from 15 s (2 atoms, 3,549 k-points) to 2.1 min (4 atoms, 1,638 k-points) on 4 vCPUs, summing to 5.5 min.", "r²SCAN+rVV10 single point, 4 runs (cell with vacuum): from 32 s (16 atoms, 91 k-points) to 1.9 min (28 atoms, 63 k-points) on 16 vCPUs (Intel Xeon), summing to 3.6 min.", "Together these used 3.1 vCPU-hours.", "These runs were for 5 cuts of its faces together."]}}